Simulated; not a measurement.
{"material": "amorphous Ta₅₅Nb₄₅ oxide", "nominal_atomic_percent": {"Nb": 12.86, "O": 71.43, "Ta": 15.71}, "how_its_cells_were_made": "The learned potential PET-MAD-S 1.6 cooled 6 melts of about 98 atoms (starting temperature 3900 to 4400 K) at 86 to 97 K/ps, with its pressure corrected to DFT's, to 45% of their starting temperature, and then to 300 K in a few ps. VASP, in r²SCAN+rVV10 without spin, then relaxed each glass's atoms and volume at 0 K. Springs kept the hot anions from pairing. So fast a quench leaves more disorder than a real glass has, and the composition may really crystallise or unmix.", "cell": "Number 1 of 6. One cell's values scatter about the glass's.", "atoms_in_the_cell": {"Nb": 13, "O": 70, "Ta": 15}, "structure": {"method": "A learned potential's quench, last relaxed in r²SCAN+rVV10 by our DFT code.", "cubic_cell_side_angstrom": 11.17, "positions_angstrom": {"Nb": [[0.04, 9.3, 6.45], [9.04, 10.84, 10.71], [5.88, 8.54, 0.15], [4.55, 6.88, 6.03], [4.61, 5.29, 1.06], [4.3, 1.03, 9.88], [1.58, 5.35, 10.05], [4.26, 3.76, 7.58], [7.66, 2.3, 8.3], [5.23, 9.17, 3.7], [1.67, 8.36, 3.99], [9.96, 4.24, 0.73], [3.23, 4.45, 4.15]], "O": [[7.44, 9.69, 6.81], [8.23, 7.52, 8.9], [4.69, 5.55, 7.47], [0.36, 4.11, 10.59], [6.2, 10.57, 4.44], [10.21, 8.95, 10.17], [10.77, 8.73, 3.86], [6.02, 3.24, 7.6], [1.58, 3.62, 4.32], [5.84, 1.04, 10.89], [4.14, 2.93, 3.45], [1.58, 9.89, 11.07], [1.56, 0.53, 2.17], [3.11, 4.93, 10.97], [9.18, 0.65, 3.38], [9.6, 8.21, 6.6], [6.05, 8.7, 2.18], [2.2, 9.07, 2.38], [4.24, 10.7, 2.81], [1.43, 9.83, 5.26], [2.72, 5.74, 5.61], [8.66, 3.65, 7.52], [7.75, 9.49, 11.04], [1.09, 6.96, 11.02], [5.65, 1.56, 5.44], [9.78, 7.72, 1.36], [0.26, 1.17, 4.28], [1.02, 6.75, 3.3], [3.22, 0.76, 4.76], [2.91, 8.3, 9.45], [7.22, 7.09, 0.29], [8.26, 0.98, 0.62], [8.24, 7.02, 3.4], [7.51, 2.87, 10.0], [0.84, 7.5, 5.91], [5.71, 7.79, 7.28], [3.33, 5.35, 2.49], [10.44, 5.29, 2.06], [0.8, 6.79, 8.63], [3.21, 7.8, 7.02], [6.2, 1.69, 2.43], [9.47, 5.7, 10.7], [3.42, 3.18, 6.03], [8.03, 1.19, 6.35], [8.84, 0.68, 9.18], [6.01, 5.6, 2.38], [4.73, 6.99, 0.28], [3.18, 1.01, 0.2], [5.48, 3.73, 0.51], [1.22, 1.61, 6.9], [10.75, 2.54, 1.51], [7.79, 6.14, 6.21], [5.67, 8.88, 9.48], [10.22, 10.88, 6.19], [9.87, 2.96, 5.25], [7.8, 4.35, 4.44], [10.47, 10.92, 0.86], [2.31, 4.81, 8.26], [10.07, 5.84, 4.66], [3.83, 2.67, 9.11], [6.13, 0.81, 8.23], [6.06, 7.66, 4.79], [3.68, 10.75, 8.92], [10.95, 4.93, 6.83], [0.75, 9.44, 8.14], [4.71, 10.15, 6.7], [5.03, 5.34, 4.82], [3.66, 8.13, 4.42], [4.39, 9.74, 0.45], [8.24, 3.65, 1.24]], "Ta": [[6.88, 5.91, 4.01], [6.88, 2.34, 0.79], [1.81, 1.87, 5.29], [1.03, 8.53, 9.89], [9.22, 4.66, 5.83], [1.27, 5.98, 6.96], [6.29, 0.01, 6.53], [4.22, 8.99, 8.24], [10.89, 0.91, 2.29], [7.84, 7.84, 7.16], [4.89, 1.2, 3.81], [8.93, 7.49, 10.85], [9.54, 1.12, 5.14], [10.21, 7.06, 3.14], [2.79, 10.54, 1.21]]}}, "density": {"method": "The volume that VASP's r²SCAN+rVV10 gave after the learned potential's quench.", "known_error": "It was 4% from the measured density (root mean square) in 45 oxide glasses and dense films.", "g_per_cm3": 6.01}, "thermal_conductivity": {"method": "Calculated by the harmonic theory of Allen and Feldman, in r²SCAN+rVV10 without spin, by our plane-wave PAW DFT code. That relaxed the cell's atoms again at its volume, to 0.003 eV/Å, and found its force constants by perturbation theory, at 500 eV and Γ. They were interpolated to 4×4×4 wavevectors, with the long-ranged forces of the Born charges. A mode's diffusivity sums its couplings to the others by the heat flux, and we gave that sum's delta function a Gaussian's standard deviation of 1.1 meV, which is four spacings of the lower half of the modes. The modes have Bose–Einstein statistics, and the structure is frozen at every temperature. Anharmonicity, the long free paths of sound waves, any electrons' heat and a film's interfaces are left out.", "known_error": "It usually reads low, and it failed its check on films. For about 55 bulk oxide glasses at room temperature, it gave a median 0.8 of the measured value, and 0.65 to 1.1 for eight in ten. About a quarter of those were measured as diffusivities, which we multiplied by our own heat capacities. For 19 oxide and nitride films the median was 0.8 too, but that range was 0.5 to 1.6, and it predicted the changes between one laboratory's films no better than assuming none. In–Zn and In–Ga–Zn oxides read 0.45 to 0.75, and no oxide of Hf or Zr could be checked. Other temperatures are nearly unchecked, and the cold values can be much lower still, as Si₃N₄'s was at 100 K.", "at_300_k_w_per_m_k": 0.693, "along_x_y_and_z_at_300_k_w_per_m_k": [0.674, 0.698, 0.707], "by_temperature_w_per_m_k": {"100 K": 0.371, "150 K": 0.497, "200 K": 0.584, "250 K": 0.647, "300 K": 0.693, "400 K": 0.754, "500 K": 0.791, "600 K": 0.813}}, "dielectric_response": {"method": "Perturbation theory in r²SCAN+rVV10 by our DFT code, on a shifted 2×2×2 mesh, with the ions' part from the harmonic modes at Γ. One soft mode can dominate that part in a cell.", "known_error": "These weren't themselves checked against measurements. In 356 oxide cells both constants were a median 2% above those of a method in VASP, whose static constant erred by about 25% against measured oxides. That one was 1.6 to 1.8 times too high for five of nine films with much La or Zr, and only 0.4 to 0.6 of the four highest measured constants, those of Nb₂O₅, SrTa₂O₆, LaLuO₃ and a bismuth borate.", "electronic_dielectric_constant": 4.48, "static_dielectric_constant": 25.7, "mean_born_charges_e": {"Nb": 6.23, "O": -2.57, "Ta": 6.6}}, "run_times": ["r²SCAN+rVV10 relaxation, perturbation theory with a field and Allen–Feldman sums in our DFT code (98 atoms): 490 s on 16 vCPUs (AMD EPYC)."]}